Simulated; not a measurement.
{"formula": "Y4MgAl2", "space_group": "R-3m", "property": "altermagnetism and spin splitting", "method": {"name": "r²SCAN", "program": "dft", "known_error": "Its classing of a given order agreed with a second analysis for all 137 antiferromagnets in our tests, so it is as sure as the calculated order and structure."}, "caution": "The crystal's structure or ground state is in some doubt; see the notes after the results.", "values": {"is_altermagnet": false, "largest_spin_moment_within_a_sphere_μB": 0.17}, "structure": {"cell": {"a": 5.142, "c": 24.755}, "sites": [["Y", "6c", 0, 0, 0.1315], ["Y", "6c", 0, 0, 0.3847], ["Mg", "3a", 0, 0, 0], ["Al", "6c", 0, 0, 0.2556]], "relaxed_in": "r²SCAN", "starting_structure": "a calculated one from the Alexandria database"}, "ground_state": {"method": "r²SCAN", "program": "dft", "energy_above_hull_meV_per_atom": 81, "magnetic_order": "antiferromagnetic", "kind_of_order_is_decided_in_this_method": false}, "notes_on_the_results": {"notes": ["In the calculated order, spins are parallel out to 6.19 Å, and opposed in all of the Y1–Y1 pairs at 6.51 Å and in none at 8.04 Å. An element's sites are numbered as they come in the structure. The real crystal's pattern can be another.", "It isn't an altermagnet, since a translation takes one spin's atoms to the other's, which makes the two spins' bands the same at every k-point. None of the orders that were searched is one.", "The remaining notes are on the crystal's structure and ground state.", "The magnetic order is undecided, since the lowest states are too close to rank with confidence. Only some starts reach its moments, and DFT often gives such a metal moments that the real one lacks, so this one's may not be real."]}}